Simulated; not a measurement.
{"formula": "GaS", "space_group": "P6_3/mmc", "property": "an insulator's quasiparticle gap, as photoemission measures it", "method": {"name": "a repeat of G₀W₀, starting from the crystal as relaxed in r²SCAN+rVV10", "program": "VASP 6.6.1", "settings": {"start": "r²SCAN"}, "as_run": ["G₀W₀ was repeated only on a coarser k-mesh and with the smaller bases, with no estimate of the repeat's own error. The corrections for finer meshes and for the largest basis are our DFT code's in both results, and are unchecked."], "by_quantity": ["band gap, least direct gap: G₀W₀ from r²SCAN"], "the_first_calculation_in_general": "One step of many-body perturbation theory corrects a starting functional's band edges for screened exchange and correlation. Excitons, phonons and spin–orbit coupling, which usually lower absorption edges, are left out. Started from r²SCAN it averaged 0.1 eV above 24 simple solids' measured gaps, and started from HSE06 0.3, scattering by 0.2. From r²SCAN, shallow filled d levels left gaps too narrow, by 1.4 eV in CuCl and 0.5 in ZnO, probably partly because our basis is incomplete. Our DFT code calculates the quasiparticle levels. Our own scripts extrapolate them in plane waves and k-points, interpolate the corrections onto the crystal's denser bands, and for heavy atoms may estimate spin–orbit coupling from its effect in r²SCAN."}, "notes": ["VASP repeated G₀W₀ from r²SCAN on the ground state's structure, with its own PAW files, on 16 k-points. VASP also repeated the runs that extrapolate the basis, up to a cutoff of 165 eV in the screening, on a coarse mesh. The corrections for finer meshes and higher cutoffs are our DFT code's."], "caution": "Some of these results are doubtful; see the notes after them.", "structure": {"cell": {"a": 3.579, "c": 15.565}, "sites": [["Ga", "4f", "1/3", "2/3", 0.1717], ["S", "4f", "1/3", "2/3", 0.6029]], "relaxed_in": "r²SCAN+rVV10", "starting_structure": "a measured one from the Crystallography Open Database"}, "values": {"band_gap_by_G₀W₀_from_r²SCAN_in_eV": 2.79, "least_direct_gap_by_G₀W₀_from_r²SCAN_in_eV": 3.15, "excess_of_the_least_direct_gap_over_the_band_gap_by_G₀W₀_from_r²SCAN_in_eV": 0.37}, "notes_on_the_results": {"notes": ["Band gap by G₀W₀: 2.79 eV with VASP's runs in place of those of our DFT code, against 2.76 from our DFT code alone. The least direct gap is 3.15 eV, against 3.13.", "G₀W₀ was repeated only on a coarser k-mesh and with the smaller bases, with no estimate of the repeat's own error. The corrections for finer meshes and for the largest basis are our DFT code's in both results, and are unchecked."]}, "run_times": {"this_calculation": ["VASP, G₀W₀@r²SCAN quasiparticle energies with their ground state, 4 runs (8 atoms): from 3.4 min (16 k-points, 448 bands, 100 eV screening cutoff) to 7.6 min (12 k-points, 880 bands, 165 eV screening cutoff) on 16 vCPUs, summing to 20 min."]}}